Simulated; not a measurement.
{"formula": "LaCoN3", "space_group": "P-1", "property": "Bader charges", "method": {"name": "r²SCAN, with Bader's analysis of the density", "program": "our DFT code", "known_error": "In our tests on over 100 crystals, our DFT code's and VASP's mean charges of an element differed by 0.01 e in the median, and by about 0.3 e at most, in perchlorates, where our DFT code's match a calculation with all the electrons."}, "notes": ["Sites are numbered by element in the order of the structure's list, and are given only where an element's atoms differ by 0.05 e or more.", "A Bader charge is not an oxidation state: in a salt it's usually smaller, and in an alloy it also counts how the atoms share the space.", "Our own script averages the atoms' charges, and gives any maximum of the density on a bond between two like atoms of a non-metal or metalloid to those atoms.", "The remaining notes are on the crystal's structure and ground state.", "r²SCAN can choose the wrong magnetic order, or give one to a crystal that really has none.", "r²SCAN puts the magnetic metals Cr, Fe and Co too low in energy beside many of their compounds, so this crystal's energy above the hull may be too high."], "caution": "The crystal's structure or ground state is in some doubt; see the notes after the results.", "structure": {"cell": {"a": 4.215, "b": 5.41, "c": 7.011, "alpha": 85.77, "beta": 89.04, "gamma": 75.26}, "sites": [["La", "2i", 0.2048, 0.0866, 0.208], ["Co", "2i", 0.3887, 0.4502, 0.8678], ["N", "2i", 0.1789, 0.2005, 0.5727], ["N", "2i", 0.2523, 0.3267, 0.6866], ["N", "2i", 0.3356, 0.7741, 0.9533]], "relaxed_in": "r²SCAN", "starting_structure": "a calculated one from the Alexandria database"}, "values": {"mean_charges_e": {"La": 1.92, "Co": 0.57, "N": -0.83}, "charges_of_unlike_sites_e": {"N1": -0.49, "N2": -0.52, "N3": -1.48}, "mean_basin_volumes_Å3": {"La": 20.5, "Co": 14.4, "N": 14.1}}, "ground_state": {"method": "r²SCAN", "program": "our DFT code", "energy_above_hull_meV_per_atom": 36, "magnetic_order": "antiferromagnetic"}, "notes_on_the_results": {"notes": ["The remaining notes are on the crystal's structure and ground state.", "Where a spin is spread over several atoms, as here, the gap in r²SCAN was typically about half of HSE06's in our tests."]}, "run_times": {"this_property": ["Our DFT code, r²SCAN single point with Bader charges (20 atoms, 144 k-points, spin-polarised): 2.0 min on 16 vCPUs (AMD EPYC)."]}}